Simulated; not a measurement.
{"molecule": "AlMe2(CH2Ph)", "what": "The cross section and rate for the ionisation of (benzyl)dimethylaluminium by electrons, with its polarisability, in the gas", "formula": "C9H13Al", "ligands": {"Me": "methyl", "CH2Ph": "benzyl"}, "about": "Each species is calculated as one molecule in vacuum, in its lowest form found. Molecules are chosen to fill series, and some have never been made.", "series": ["The ions of MMe2(CH2Ph), in the gas", "The ions of AlMe2X, in the gas"], "method": {"structure": "The lowest form found of the neutral, a singlet, from starts that the learned potential OrbMol-v2 proposed. It was relaxed in ωB97X-D3(BJ), in PySCF.", "cross_section": "The binary-encounter-Bethe (BEB) model of Kim and Rudd (Phys. Rev. A 50, 3954), a formula with no fitted constant, on the binding and kinetic energies of Hartree–Fock orbitals from PySCF 2.15.1. Those are in def2-TZVP. The level with the largest share (97%) of the orbital that ωB97X-D3(BJ)'s ion lacks is moved to ωB97M-V's vertical ionisation energy, as is any that lies above that, and the others keep Hartree–Fock's energies, which are often too deep. The rates depend strongly on those levels, so they're rougher than the peak. It's the total over all the ions that a collision gives, but leaves out excitation followed by autoionisation. Orbitals of like energies are listed together. Atoms beyond Ne have that basis uncontracted, and SBKJC core potentials, after Huo and Kim (Chem. Phys. Lett. 319, 576). Ionisation from those cores is left out.", "on_G₀W₀'s_levels": "The same sum, on ωB97X-D3(BJ)'s orbitals in that basis, with their binding energies from PySCF's G₀W₀ (density-fitted, by analytic continuation), and with no level moved. Each estimates a band of the photoelectron spectrum, without spin–orbit coupling, though beyond about 20 eV a real band often breaks up into satellites. Levels that DFT puts deeper than 40 eV only keep DFT's energies, and are marked so. A level's make-up is Löwdin's, in the free atoms' orbitals.", "dipole_and_polarisability": "ωB97M-V without its VV10 term, in PySCF, with all electrons in x2c-TZVPPall and diffuse functions. The polarisability is the electronic part alone, from the dipole in small static fields."}, "checks_against_measurements": ["On 13 measured peak cross sections of main-group molecules (etchants, CO2 and halides of Si, Ga, Ge and Sn), BEB on Hartree–Fock's levels is off by a mean of 1.54 Å² (20.6%), and it misses the limits that were set beforehand (20% in values, 50% in their differences, and 85% of those with the right sign). Its mean signed error is -9.8%, and its largest is 3.71 Å². Its differences between related molecules are 38% off, and 10 of the 11 that are clearly not zero have the right sign. On those 13, BEB on G₀W₀'s levels is off by 22.7%, and misses the limits too. On 7 more (alcohols, oxides of nitrogen and C2H2), which are too few to judge, the two are off by 12.5% and 20.6%, or 16.1% and 19.5% with a rough value for SiMe4.", "The rates, and the cross sections away from the peak, aren't checked.", "On 240 measured photoelectron bands up to 20 eV, of 50 small closed-shell molecules with no metal (matched in order), G₀W₀ is off by a mean of 0.24 eV (1.6%) and at most 1.0 eV, which passes the limit of 3% that was set beforehand. On 58 measured first bands of closed shells, many with heavy atoms, G₀W₀ is off by a mean of 0.15 eV (1.3%) and at most 0.5 eV, which passes the limit of 3% that was set beforehand. Radicals' aren't checked.", "On 16 measured polarisabilities (of hydrides, halides, three metallocenes and OsO4), ωB97M-V is off by a mean of 0.31 Å³ (3.6%), which passes the limit of 6% that was set beforehand, as do its trends. It had no case like this one, so this counts as unchecked."], "vertical_ionisation_energy_eV": {"ωB97M-V": 8.1, "PBE0-D3(BJ)": 7.94, "r²SCAN-D4": 7.84, "B2GP-PLYP-D3(BJ)": 8.13, "CCSD(T)": 8.21}, "Hartree–Fock_orbitals_[binding_eV,kinetic_eV,electrons]": [[8.3, 29.2, 2, "moved to the ionisation energy"], [9.2, 27.9, 2], [10.7, 27.3, 2], [11.1, 28.0, 2], [13.2, 23.0, 2], [13.2, 36.8, 4], [14.3, 25.4, 6], [14.6, 28.6, 2], [14.7, 24.8, 4], [15.5, 29.7, 2], [15.9, 32.2, 2], [17.2, 35.1, 4], [18.7, 27.1, 2], [21.5, 37.8, 2], [22.4, 38.1, 2], [24.7, 33.9, 6], [27.5, 42.0, 2], [28.3, 40.0, 2], [31.4, 38.8, 2], [305.3, 435.9, 18]], "BEB_cross_section_Å²": {"10 eV": 0.585, "12 eV": 1.65, "15 eV": 3.9, "20 eV": 9.26, "30 eV": 16.9, "50 eV": 23.0, "70 eV": 24.1, "100 eV": 23.2, "200 eV": 18.1, "500 eV": 10.5, "1000 eV": 6.33}, "its_peak": {"eV": 71, "Å²": 24.1}, "BEB_rate_coefficient_for_Maxwellian_electrons_m³_per_s": {"kT = 2 eV": {"value": 8.9e-16, "with_the_methods'_highest_and_lowest_ionisation_energies": [8.5e-16, 9.7e-16]}, "kT = 3 eV": {"value": 6e-15, "with_the_methods'_highest_and_lowest_ionisation_energies": [5.9e-15, 6.3e-15]}, "kT = 5 eV": {"value": 3.5e-14, "with_the_methods'_highest_and_lowest_ionisation_energies": [3.5e-14, 3.6e-14]}, "kT = 10 eV": {"value": 1.7e-13, "with_the_methods'_highest_and_lowest_ionisation_energies": [1.7e-13, 1.8e-13]}}, "on_G₀W₀'s_levels": {"G₀W₀_levels_[binding_eV,kinetic_eV,electrons,make-up]": [[8.2, 31.0, 2, "89% C 2p"], [9.2, 30.1, 2, "97% C 2p"], [10.1, 27.9, 2, "77% C 2p"], [10.4, 29.3, 2, "86% C 2p"], [12.0, 37.8, 4, "73% C 2p, 24% H 1s"], [12.3, 23.7, 2, "82% C 2p"], [13.5, 28.4, 8, "65% C 2p, 31% H 1s"], [13.8, 24.5, 4, "60% C 2p, 36% H 1s"], [14.1, 25.9, 2, "79% C 2p"], [14.4, 33.1, 2, "72% C 2p, 25% H 1s"], [15.4, 35.3, 4, "66% C 2p, 21% H 1s"], [16.9, 27.9, 2, "59% C 2p, 28% H 1s"], [18.9, 38.1, 2, "50% C 2p, 28% C 2s"], [19.6, 38.7, 2, "52% C 2p, 29% C 2s"], [21.4, 37.4, 2, "48% C 2s, 24% H 1s"], [21.7, 33.4, 4, "50% C 2s, 36% H 1s"], [23.4, 42.8, 2, "59% C 2s, 27% C 2p"], [24.1, 40.6, 2, "60% C 2s, 26% C 2p"], [26.4, 39.4, 2, "72% C 2s"], [279.4, 435.4, 18, "99% C 1s", "DFT's"]], "BEB_cross_section_Å²": {"10 eV": 0.522, "12 eV": 1.77, "15 eV": 4.88, "20 eV": 11.1, "30 eV": 19.7, "50 eV": 26.1, "70 eV": 27.1, "100 eV": 25.9, "200 eV": 20.1, "500 eV": 11.5, "1000 eV": 6.94}, "its_peak": {"eV": 68, "Å²": 27.1}, "BEB_rate_coefficient_for_Maxwellian_electrons_m³_per_s": {"kT = 2 eV": 9.9e-16, "kT = 3 eV": 7e-15, "kT = 5 eV": 4.1e-14, "kT = 10 eV": 2e-13}, "agreement": "Its first level, at 8.23 eV, is 2% above ωB97M-V's vertical ionisation energy. Its peak is 12% above that on Hartree–Fock's levels, and its rate at kT = 3 eV is 16% above theirs."}, "in_ωB97M-V": {"dipole_moment_D": 0.34, "mean_polarisability_Å³": 20.0}, "atoms_in_ωB97X-D3(BJ)_Å": "Al 0.000 0.000 0.000; C -0.129 -1.915 0.362; H -0.576 -2.445 -0.498; H 0.867 -2.363 0.519; H -0.744 -2.146 1.247; C 1.223 0.693 -1.355; H 1.281 1.794 -1.362; H 0.910 0.373 -2.365; H 2.246 0.304 -1.210; C 1.054 2.375 2.031; C 2.093 2.456 2.959; C 2.143 1.576 4.041; C 1.142 0.612 4.183; C 0.104 0.531 3.255; C 0.028 1.420 2.165; C -1.033 1.263 1.104; H 1.025 3.072 1.187; H 2.870 3.217 2.835; H 2.957 1.639 4.769; H 1.168 -0.084 5.026; H -0.676 -0.228 3.378; H -1.251 2.220 0.610; H -1.959 0.843 1.522", "run_times": ["ωB97X-D3(BJ) relaxations of a neutral species, with its vibrations, and its single points in four functionals and with spin–orbit coupling, and its ions at that structure, its Hartree–Fock orbitals and its dipole in small fields, in PySCF (23 atoms): 1,121 s on 8 vCPUs (Intel Xeon).", "ωB97X-D3(BJ) single points of a neutral and its cation, with the neutral's Hartree–Fock orbitals and G0W0 levels, in PySCF (23 atoms): 225 s on 8 vCPUs (AMD EPYC)."]}